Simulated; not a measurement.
{"formula": "CsPbPSe4", "space_group": "P2_1/m", "property": "relaxed structure and formation energy", "method": {"name": "r²SCAN+rVV10", "program": "dft"}, "notes": ["A learned potential took the relaxation's first steps, and DFT finished it. No distortion of lower symmetry was looked for, except any that an order of spins or orbitals brings, so the crystal may be unstable against one.", "The values with spin–orbit coupling rest on a further run, with no atom moved. All the others leave it out. In our tests on four compounds of Pb, formation energies lay 0.12 eV per atom below measured enthalpies on average without the coupling, and 0.03 below with it.", "The hull is built from a list of measured and predicted phases of these elements, in the same method. Most of those were relaxed by a learned potential and then loosely by DFT, which in a few left the potential's cell as it was.", "Without spin–orbit coupling, which lowers free atoms of Tl, Pb, Bi and Po, the cohesive energy is too high.", "A label such as Se1 counts that element's sites, in the structure's order.", "The formation energy is relative to bcc Cs, fcc Pb, black P (measured enthalpies usually start from red P or else from white P, which lies higher) and trigonal Se.", "With spin–orbit coupling a gap in r²SCAN+rVV10 is usually too narrow, so it needn't be nearer the real one than the gap without."], "caution": "Some of these results are doubtful; see the notes after them.", "values": {"formation_energy_eV_per_atom": -0.702, "energy_above_hull_meV_per_atom": 0, "cohesive_energy_eV_per_atom": 3.31, "band_gap_eV": 1.85, "gap_is_direct": false, "least_direct_gap_eV": 1.91, "density_g_per_cm3": 5.24, "volume_Å3_per_atom": 31.12, "magnetic_order": "none", "formation_energy_with_spin_orbit_eV_per_atom": -0.667, "band_gap_with_spin_orbit_eV": 1.71, "least_direct_gap_with_spin_orbit_eV": 1.78, "dimensions_of_bonding": 3, "is_polar": false, "nearest_neighbours_Å": {"P–Se": 2.2, "Pb–Se": 3.01, "Cs–Se": 3.56}, "neighbours": {"Cs": "9 Se (8 at 3.56 to 3.82 and 1 at 4.34 Å) [2 more Se at 4.72 Å]", "Pb": "6 Se at 3.01 to 3.22 Å [distorted PbSe₆ trigonal prism; 2 more Se at 3.67 Å]", "P": "4 Se (1 at 2.20 and 3 at 2.21 Å)", "Se1": "1 P at 2.21 Å, 1 Pb at 3.01 Å (P–Se–Pb 88°) and 1 Cs at 3.56 Å", "Se2": "1 P at 2.20 Å, 1 Pb at 3.06 Å (P–Se–Pb 86°) and 4 Cs (2 at 3.67, 1 at 3.82 and 1 at 4.34 Å)", "Se3": "1 P at 2.21 Å, 2 Pb at 3.13 and 3.22 Å and 2 Cs at 3.69 and 3.72 Å"}, "shortest_distances_of_other_pairs_Å": {"Pb–P": 3.57, "Cs–P": 4.04}, "lowest_mixture_of_other_formulas": [{"formula": "Cs2PbP2Se6", "space_group": "P2_1/c", "share_of_atoms": 0.786, "formation_energy_eV_per_atom": -0.763, "structure_is_by_analogy": true}, {"formula": "PbSe", "space_group": "Fm-3m", "share_of_atoms": 0.143, "formation_energy_eV_per_atom": -0.669, "structure_is_from": "the Materials Project"}, {"formula": "Se", "share_of_atoms": 0.071}], "energy_above_that_mixture_meV_per_atom": -7}, "measured": ["Measured on CsPbPSe4 (orthorhombic, Pnma): band gap 2.08 eV.", "Measured on CsPbPSe4 (orthorhombic, Pnma): density 5.226 g/cm³ (calculated from X-ray cell)."], "structure": {"cell": {"a": 6.726, "b": 7.081, "c": 9.742, "beta": 110.1}, "sites": [["Cs", "2e", 0.2122, 0.25, 0.4244], ["Pb", "2e", 0.2662, 0.25, 0.9605], ["P", "2e", 0.6871, 0.25, 0.8156], ["Se", "2e", 0.8806, 0.25, 0.0507], ["Se", "2e", 0.8837, 0.25, 0.6762], ["Se", "4f", 0.4783, -0.0003, 0.772]], "relaxed_in": "r²SCAN+rVV10", "before_relaxation": {"source": "a calculated one from the Alexandria database", "space_group": "P2_1/m", "cell": {"a": 7.021, "b": 7.14, "c": 9.9, "beta": 108.51}, "sites": [["Cs", "2e", 0.2357, 0.25, 0.4326], ["Pb", "2e", 0.2566, 0.25, 0.9558], ["P", "2e", 0.6965, 0.25, 0.825], ["Se", "2e", 0.884, 0.25, 0.0534], ["Se", "2e", 0.8846, 0.25, 0.6817], ["Se", "4f", 0.4928, 0.0016, 0.7838]]}}, "notes_on_the_results": {"notes": ["Through its 6 Se, Pb shares edges with 2 Pb and 2 P, and corners with 2 P. Through its 4 Se, P shares edges with 2 Pb, and corners with 2 Pb. That count leaves out Cs.", "Another structure of this formula, one from the Materials Project in space group Pnma, lies 1 meV per atom below the crystal, which counts as a tie, and has nearly the same volume.", "No moments survive from a start with parallel spins.", "The band gap is indirect, from a point near k = (0.22, 0.25, 0.11) to the zone-boundary point k = (0.5, 0, −0.5). The least direct gap lies at the zone-boundary point k = (0.5, 0, −0.5). Here k is in the reciprocal axes of the conventional cell.", "Spin–orbit coupling narrows the gap in r²SCAN+rVV10 little, if at all. In our tests on such compounds of Pb, Bi or Po, that gap was typically 20 to 30% narrower than HSE06's, which may itself be too wide."], "on_the_method": {"known_error": "On compounds with a large volume per atom in our tests, it missed measured formation enthalpies by 0.06 eV per atom and volumes by 1.7% on average. Its competing phases and elements may have used any of our builds. Put on one zero, their energies agreed within 0.13 meV per atom in nine of ten, but about one magnetic run in fifty ended in another state."}}, "run_times": {"relaxation_and_ground_state": ["The learned potential PET-MAD, first guess at the structure, which DFT may not use (14 atoms): 10 s on 4 vCPUs (Intel Xeon).", "r²SCAN+rVV10 single point, 2 runs (14 atoms): 6 s (18 k-points) and 10 s (24 k-points, spin-polarised) on 4 vCPUs (AMD EPYC).", "r²SCAN+rVV10 single point (14 atoms, 90 k-points): 12 s on 16 vCPUs (Intel Xeon).", "r²SCAN+rVV10 relaxation (14 atoms, 24 k-points, 7 steps): 9 s on 16 vCPUs (AMD EPYC).", "r²SCAN+rVV10 single point with band energies, 2 runs (14 atoms, 24 k-points): 6 s (bands at 36 k-points) and 10 s (bands at 72 k-points) on 16 vCPUs (AMD EPYC).", "r²SCAN+rVV10 single point with band energies (14 atoms, 24 k-points, bands at 15 k-points): 9 s on 4 vCPUs (AMD EPYC).", "r²SCAN+rVV10+SOC single point with band energies, 2 runs (14 atoms, 18 k-points): 10 s (bands at 14 k-points) and 12 s (with a search for the band edges over many further k-points) on 16 vCPUs (AMD EPYC).", "Together these used 18 vCPU-minutes."]}}